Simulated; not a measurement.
{"formula": "YCr(BO3)2", "space_group": "R-3", "property": "relaxed structure and formation energy", "method": {"name": "r²SCAN+U (U = 1 eV on Cr)", "program": "dft", "known_error": "On oxides and halides with a U in our tests, it missed measured formation enthalpies by 0.03 eV per atom and volumes by 1% on average. Its competing phases and elements may have used any of our builds. Put on one zero, their energies agreed within 0.13 meV per atom in nine of ten, but about one magnetic run in fifty ended in another state."}, "notes": ["A learned potential took the relaxation's first steps, and DFT finished it. No distortion of lower symmetry was looked for, except any that an order of spins or orbitals brings, so the crystal may be unstable against one.", "The hull is built from a list of measured and predicted phases of these elements, in the same method. Most of those were relaxed by a learned potential and then loosely by DFT, which in a few left the potential's cell as it was.", "The energies of the metals with a U, and of O₂, F₂ and Cl₂, each have a shift that is fitted to measured formation enthalpies.", "Our list of phases has no other structure of this formula, so none was compared.", "The relaxed crystal is itself among the listed phases, one from the Materials Project.", "In our tests on oxides, the gap in r²SCAN with a U missed measured ones by 0.5 eV on average, and was about as often too wide as too narrow.", "r²SCAN+U can choose the wrong magnetic order, or give one to a crystal that really has none."], "caution": "Some of these results are doubtful; see the notes after them.", "values": {"formation_energy_eV_per_atom": -2.994, "energy_above_hull_meV_per_atom": 14, "band_gap_eV": 3.35, "gap_is_direct": false, "least_direct_gap_eV": 3.51, "density_g_per_cm3": 4.21, "volume_Å3_per_atom": 10.19, "magnetic_order": "ferromagnetic", "kind_of_order_is_decided_in_this_method": false, "net_moment_μB_per_formula_unit": 3.0, "dimensions_of_bonding": 3, "is_polar": false, "nearest_neighbours_Å": {"B–O": 1.38, "Cr–O": 2.0, "Y–O": 2.29}, "neighbours": {"Y": "6 O at 2.29 Å [YO₆ octahedron, angles 86 to 94°]", "Cr": "6 O at 2.00 Å [CrO₆ octahedron]", "B": "3 O at 1.38 Å", "O": "1 B at 1.38 Å, 1 Cr at 2.00 Å (B–O–Cr 123°) and 1 Y at 2.29 Å"}, "shortest_distances_of_other_pairs_Å": {"Y–Cr": 3.78}, "lowest_mixture_of_other_formulas": [{"formula": "CrBO3", "space_group": "R-3c", "share_of_atoms": 0.5, "formation_energy_eV_per_atom": -2.55, "structure_is_from": "the Materials Project"}, {"formula": "YBO3", "space_group": "Cmcm", "share_of_atoms": 0.5, "formation_energy_eV_per_atom": -3.466, "structure_is_from": "the Materials Project"}], "energy_above_that_mixture_meV_per_atom": 14}, "structure": {"cell": {"a": 4.768, "c": 15.529}, "sites": [["Y", "3a", 0, 0, 0], ["Cr", "3b", 0, 0, 0.5], ["B", "6c", 0, 0, 0.2396], ["O", "18f", 0.03, 0.3022, 0.2428]], "relaxed_in": "r²SCAN+U (U = 1 eV on Cr)", "before_relaxation": {"source": "a calculated one from the Materials Project", "space_group": "R-3", "cell": {"a": 4.823, "c": 15.747}, "sites": [["Y", "3a", 0, 0, 0], ["Cr", "3b", 0, 0, 0.5], ["B", "6c", 0, 0, 0.2401], ["O", "18f", 0.0285, 0.3004, 0.2433]]}}, "notes_on_the_results": {"notes": ["Another state ties with parallel spins, which are shown by convention.", "Through its 6 O, Y shares corners with 6 Cr and 6 B. Through its 6 O, Cr shares corners with 6 Y and 6 B. Through its 3 O, B shares corners with 3 Y and 3 Cr.", "The formation energy is relative to hcp Y (ferromagnetic in r²SCAN, unlike the real metal; the moments lower that metal by about 40 meV per Y atom), Cr's fitted energy, α-rhombohedral B and O₂'s fitted energy.", "The magnetic order is undecided, since the lowest states are too close to rank with confidence.", "The gap depends on the order: in r²SCAN+U and on the same k-points, another state, with opposed spins and no net moment, has a gap that is 0.28 eV wider.", "Occupations of the d shells' natural orbitals, out of 1 for each spin, with U = 1 eV on Cr: Cr, majority 0.98 × 3, 0.29 × 2 and minority 0.23 × 2, 0.08, 0.07 × 2.", "The band gap is indirect, from the zone-boundary point k = (0.5, 0, 0.5) to the zone-boundary point k = (0, 0.5, 1). Both edges of the gap belong to the majority spin. The least direct gap within one spin lies at the zone-boundary point k = (0, 0.5, 1). Here k is in the reciprocal axes of the conventional cell."]}, "run_times": {"relaxation_and_ground_state": ["r²SCAN+U single point, 9 runs: from 5 s (10 atoms, 100 k-points, light settings) to 22 s (10 atoms, 8×8×8 k-mesh, spin-polarised) on 4 vCPUs, summing to 91 s.", "r²SCAN+U single point, 4 runs (spin-polarised): from 5 s (10 atoms, 432 k-points) to 27 s (40 atoms, 64 k-points, light settings) on 16 vCPUs, summing to 50 s.", "r²SCAN+U relaxation (10 atoms, 100 k-points, spin-polarised, 6 steps): 6 s on 4 vCPUs (AMD EPYC 9R45).", "r²SCAN+U single point with band energies, 2 runs (10 atoms, 8×8×8 k-mesh, spin-polarised): 20 s (bands at 38 k-points) and 60 s (bands at 138 k-points) on 4 vCPUs (Intel Xeon).", "r²SCAN+U single point with band energies (10 atoms, 8×8×8 k-mesh, bands at 75 k-points, spin-polarised): 10 s on 16 vCPUs (Intel Xeon).", "Together these used 28 vCPU-minutes."]}}